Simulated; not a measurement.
{"formula": "GdHoCu2O2Se2", "space_group": "P4mm", "property": "effective masses", "method": {"name": "r²SCAN without spin–orbit coupling or phonons, as the bare bands' conductivity masses, averaged over each edge's carriers at 300 K", "program": "Our DFT code and BoltzTraP2 26.3.1", "known_error": "We have no test on magnets, whose masses depend strongly on the functional."}, "notes": ["A carrier's mass is the harmonic mean over directions.", "The distance to the next band is the least at one k-point, among the states within 0.1 eV of the edge.", "Spin–orbit coupling on its heavy atoms can change the masses markedly.", "Real 4f levels, which are left out, can lie within the gap, and then take the place of a band edge.", "The moments are held in their order, which a real crystal may have lost at 300 K. Another order, even of nearly the same energy, can halve or double a heavy mass.", "The remaining notes are on the crystal's structure and ground state.", "Ho is calculated as trivalent, with its 4f electrons held in the core, so their moment and levels are left out. Its PAW file is pslibrary's, regenerated with an added f projector that was set by agreement with VASP.", "r²SCAN binds monovalent Cu in oxides too weakly against divalent Cu and the metal, by about 0.1 eV for each Cu atom in our test against measurement. So it makes Cu₂O unstable against CuO and Cu, though the real one is stable.", "The gap in r²SCAN is typically 20 to 30% too narrow, by our tests.", "r²SCAN can choose the wrong magnetic order, or give one to a crystal that really has none."], "values": {"electron_mass_mₑ": 0.29, "electron_masses_by_direction_mₑ": {"in the ab plane": 0.25, "along c": 0.42}, "electron_density_of_states_mass_mₑ": 0.28, "effective_density_of_conduction_states_at_300_K_per_cm3": 3.7e+18, "distance_to_the_next_conduction_band_of_its_spin_eV": 0.46, "hole_mass_mₑ": 0.84, "hole_masses_by_direction_mₑ": {"in the ab plane": 0.62, "along c": 2.9}, "hole_density_of_states_mass_mₑ": 2.4, "effective_density_of_valence_states_at_300_K_per_cm3": 9.3e+19, "distance_to_the_next_valence_band_of_its_spin_eV": 0.0}, "structure": {"cell": {"a": 3.876, "c": 8.733}, "sites": [["Gd", "1a", 0, 0, 0], ["Ho", "1b", 0.5, 0.5, 0.2594], ["Cu", "2c", 0.5, 0, 0.6302], ["O", "2c", 0.5, 0, 0.1352], ["Se", "1a", 0, 0, 0.45], ["Se", "1b", 0.5, 0.5, 0.812]], "relaxed_in": "r²SCAN", "starting_structure": "a calculated one from the Open Quantum Materials Database"}, "ground_state": {"method": "r²SCAN", "program": "our DFT code", "energy_above_hull_meV_per_atom": 8, "magnetic_order_without_the_4f_moments_of_Ho": "antiferromagnetic"}, "notes_on_the_results": {"notes": ["Two bands of one spin meet at the valence top, to within 5 meV.", "The magnetic cell is twice as large as the crystal's primitive cell. That folds the bands, so the next band can be the same one, brought from another wavevector."]}, "run_times": {"this_property": ["Our DFT code, r²SCAN single point with band energies, 6 runs (16 atoms, 150 k-points, spin-polarised): from 46 s (bands at 30 k-points) to 3.8 min (bands at 320 k-points) on 16 vCPUs, summing to 12 min.", "BoltzTraP2, band interpolation and Boltzmann transport (16 atoms, 6 bands, 622 irreducible k-points): 19 s on 4 vCPUs (AMD EPYC).", "Together these used 3.3 vCPU-hours."]}}